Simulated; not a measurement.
{"formula": "ScGe2", "space_group": "Cmcm", "property": "core-level binding energy in X-ray photoemission", "of": {"line": "Sc 2p3/2"}, "method": {"name": "HSE06 without the valence electrons' spin–orbit coupling, with a core electron lifted to the Fermi level on one atom in a supercell of 54 atoms, and the valence electrons relaxed (ΔSCF)", "program": "dft", "known_error": "In our tests without moments, this calculation in HSE06 missed 25 measured lines of B to Ti by 0.45 eV on average, mostly on the low side."}, "notes": ["The energies are the calculation's own, with no measured line to set their scale. In the supercell, the DFT code's search for a lower state of the electrons was off. Satellites, vibrations and surfaces are left out."], "values": {"binding_energy_from_the_fermi_level_eV": 398.24, "counted_from": "the Fermi level"}, "structure": {"cell": {"a": 3.862, "b": 15.096, "c": 3.786}, "sites": [["Sc", "4c", 0, 0.103, 0.25], ["Ge", "4c", 0, 0.4444, 0.25], ["Ge", "4c", 0, 0.7482, 0.25]], "relaxed_in": "r²SCAN", "starting_structure": "a calculated one from the Materials Project"}, "ground_state": {"method": "r²SCAN", "program": "dft", "energy_above_hull_meV_per_atom": 21, "magnetic_order": "none"}, "notes_on_the_results": {"notes": ["The same calculation in plain r²SCAN gives 400.66 eV. Part of that difference is the core's own, and alike in all of the element's crystals.", "The remaining notes are on the crystal's structure and ground state.", "An estimate puts this formula's other structure higher. It rests on a stored DFT result in the DFT code's r²SCAN."]}, "run_times": {"this_property": ["HSE06 single point (6 atoms, 324 k-points): 2.4 min on 16 vCPUs (AMD EPYC).", "HSE06 ΔSCF core-level binding energy from a ground state and a spin-polarised core-hole run (54 atoms, 36 k-points): 69 min on 32 vCPUs (Intel Xeon).", "r²SCAN single point (6 atoms, 324 k-points): 7 s on 4 vCPUs (AMD EPYC).", "r²SCAN ΔSCF core-level binding energy from a ground state and a spin-polarised core-hole run (54 atoms, 36 k-points): 3.0 min on 16 vCPUs (AMD EPYC).", "Together these used 38 vCPU-hours."]}}